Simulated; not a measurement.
{"formula": "PbZnSn2Cl8", "space_group": "P-1", "property": "effective masses", "method": {"name": "r²SCAN+rVV10 without spin–orbit coupling or phonons, as the bare bands' conductivity masses, averaged over each edge's carriers at 300 K", "program": "The DFT code and BoltzTraP2 26.3.1", "known_error": "Without spin–orbit coupling, masses in compounds of Tl, Pb, Bi, Po or At can be far off, and in our tests on two lead chalcogenides were about four times the measured ones or more."}, "notes": ["A carrier's mass is the harmonic mean over directions.", "The distance to the next band is the least at one k-point, among the states within 0.1 eV of the edge.", "Spin–orbit coupling on its heavy atoms can change the masses markedly.", "Coordinates of k are in the reciprocal axes of the conventional cell.", "The remaining notes are on the crystal's structure and ground state.", "Without spin–orbit coupling, the gap in r²SCAN+rVV10 of a halide of Tl or Pb is typically about 10% too narrow.", "With spin–orbit coupling a gap in r²SCAN+rVV10 is usually too narrow, so it needn't be nearer the real one than the gap without."], "caution": "The crystal's structure or ground state is in some doubt; see the notes after the results.", "values": {"electron_mass_mₑ": 1.4, "electron_masses_by_direction_mₑ": {"at 12° from [110]": 0.6, "at 18° from [1−10]": 3.1, "at 9° from the normal to the ab plane": 4.2}, "electron_mass_within_layers_mₑ": 2.1, "electron_density_of_states_mass_mₑ": 3.1, "effective_density_of_conduction_states_at_300_K_per_cm3": 1.4e+20, "conduction_bottom_at": "zone-boundary point k = (0, 0.5, 0.5)", "distance_to_the_next_conduction_band_eV": 0.21, "hole_mass_mₑ": 1.8, "hole_masses_by_direction_mₑ": {"at 8° from [1−11]": 1.2, "at 17° from [011]": 2.0, "at 21° from a": 3.1}, "hole_mass_within_layers_mₑ": 1.9, "hole_density_of_states_mass_mₑ": 2.9, "effective_density_of_valence_states_at_300_K_per_cm3": 1.3e+20, "valence_top_at": "near k = (−0.29, 0.3, 0.56)", "distance_to_the_next_valence_band_eV": 0.18}, "structure": {"cell": {"a": 5.927, "b": 6.877, "c": 7.738, "alpha": 87.6, "beta": 102.34, "gamma": 87.38}, "sites": [["Pb", "1a", 0, 0, 0], ["Zn", "1b", 0, 0, 0.5], ["Sn", "2i", 0.5202, 0.4119, 0.2823], ["Cl", "2i", 0.2177, 0.7994, 0.3317], ["Cl", "2i", 0.3327, 0.9452, 0.7721], ["Cl", "2i", 0.1498, 0.2875, 0.3933], ["Cl", "2i", 0.25, 0.3787, -0.0214]], "relaxed_in": "r²SCAN+rVV10", "starting_structure": "a calculated one from the Alexandria database"}, "ground_state": {"method": "r²SCAN+rVV10", "program": "dft", "energy_above_hull_meV_per_atom": 67, "magnetic_order": "none"}, "notes_on_the_results": {"notes": ["The remaining notes are on the crystal's structure and ground state.", "The crystal's relaxation moved far from the starting structure."]}, "run_times": {"this_property": ["r²SCAN+rVV10 single point with band energies, 5 runs (12 atoms, 36 k-points): from 16 s (bands at 91 k-points) to 26 s (bands at 320 k-points) on 16 vCPUs (Intel Xeon), summing to 98 s.", "r²SCAN+rVV10 single point with band energies (12 atoms, 36 k-points, bands at 1 k-point): 17 s on 4 vCPUs (Intel Xeon).", "BoltzTraP2, band interpolation and Boltzmann transport (12 atoms, 4 bands, 603 irreducible k-points): 9 s on 4 vCPUs (AMD EPYC).", "Together these used 28 vCPU-minutes."]}}